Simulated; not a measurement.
{"formula": "Ti8Al2C3N3", "space_group": "P-3m1", "property": "orbital make-up of the electronic states", "method": {"name": "r²SCAN, with Löwdin's projections of the states", "program": "our DFT code", "known_error": "In our tests on 61 crystals, our DFT code and VASP agreed within 0.05 eV on a centre and 1 point on a share nine times in ten, but another choice of orbitals often changes a share by 10 to 60% of itself, and typically moves a centre by 0.1 eV, or by 0.3 for an early metal's d and 0.7 for a metal's p."}, "notes": ["Our DFT code projects the states on free atoms' orbitals, made orthogonal by Löwdin's method, and our own script averages over energy, so counts and shares are approximate.", "A shell's centre is the mean energy of the middle 80% of its filled states, over all its element's atoms, and its marks are the means around their 10% and 90% points. Its count includes its share of the bonds, so a formally empty shell has one too.", "What a shell has below the lowest energy that is counted, as in the 2s bands of N, O and F, is left out, so its count can be short.", "Energies are from the Fermi level, and states are counted down to −12 eV. A shell may have gaps between its marks, so its centre is a mean and needn't be a level. Weight in a distant band can pull a mark far out, and the centre too.", "Densities of states are of both spins, and are converged to about 5%, except beside narrow peaks and in dips. Those at the Fermi level are averaged over about 0.1 eV, so beside a steep edge they take in its tail.", "The rest of the states lies in shells that aren't named, such as most elements' outer s, or in no orbital, as between the atoms. Most metals' empty p shells aren't projected on, so their neighbours' counts and shares take in part of that weight."], "structure": {"cell": {"a": 3.031, "c": 23.427}, "sites": [["Ti", "2c", 0, 0, 0.1552], ["Ti", "2c", 0, 0, 0.3482], ["Ti", "2d", "1/3", "2/3", 0.0516], ["Ti", "2d", "1/3", "2/3", 0.447], ["Al", "2d", "1/3", "2/3", 0.2527], ["C", "1a", 0, 0, 0], ["C", "2d", "1/3", "2/3", 0.8909], ["N", "1b", 0, 0, 0.5], ["N", "2d", "1/3", "2/3", 0.6041]], "relaxed_in": "r²SCAN", "starting_structure": "a calculated one from the Open Quantum Materials Database"}, "values": {"filled_shells": {"Ti 3d": {"electrons_per_atom": 2.7, "centre_eV": -2.95, "lower_mark_eV": -6.8, "upper_mark_eV": -0.5}, "Al 3p": {"electrons_per_atom": 2.3, "centre_eV": -2.71, "lower_mark_eV": -6.5, "upper_mark_eV": -1.0}, "C 2p": {"electrons_per_atom": 3.3, "centre_eV": -3.28, "lower_mark_eV": -4.9, "upper_mark_eV": -1.8}, "N 2p": {"electrons_per_atom": 4.2, "centre_eV": -5.5, "lower_mark_eV": -7.0, "upper_mark_eV": -4.0}}, "states_at_the_fermi_level_per_eV_per_atom": 0.38, "mean_states_per_eV_per_atom_in_ranges_from_the_fermi_level": {"−1.5 to 0 eV": 0.39, "−0.3 to 0 eV": 0.35, "0 to 0.3 eV": 0.27, "0 to 1.5 eV": 0.47}, "shares_at_the_fermi_level_percent": {"Ti 3d": 86, "Al 3p": 5, "N 2p": 2, "C 2p": 2, "the rest": 5}, "states_at_the_fermi_level_per_eV_per_atom_of_its_element": {"Ti 3d": 0.66, "Al 3p": 0.15, "C 2p": 0.039, "N 2p": 0.043}}, "ground_state": {"method": "r²SCAN", "program": "our DFT code", "energy_above_hull_meV_per_atom": 23, "magnetic_order": "none"}, "notes_on_the_results": {"notes": ["Within 1.5 eV of the Fermi level the density of states, per eV and atom and averaged over about 0.1 eV, is highest (0.79) at the upper end of that range. Within 1.5 eV of the Fermi level it is lowest (0.22) at +0.25 eV."]}, "run_times": {"this_property": ["Our DFT code, r²SCAN single point with density of states (16 atoms, 507 k-points, 1,875-point k-mesh for the density of states): 22 s on 16 vCPUs (AMD EPYC)."]}}